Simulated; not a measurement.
{"formula": "La3OsO7", "space_group": "Cmcm", "property": "infrared spectrum", "method": {"name": "r²SCAN, from the harmonic vibrations at Γ and the Born charges, with those charges from Berry phases, and with the electronic permittivity in HSE06", "program": "dft", "known_error": "In our tests of r²SCAN on 200 measured infrared and Raman lines of 41 crystals, half of the frequencies were within 1.6% and nine in ten within 7%, soft ones worst, but no intensity was compared with a measurement; none of those tests was on a magnet."}, "notes": ["In our tests HSE06's electronic permittivity was 5% below the measured one in MnO, and 7 to 25% below PBEsol+U's in four oxides.", "By symmetry, the optical modes are 8Ag + 8B1g + 5B2g + 6B3g, seen in Raman spectra alone; 9B1u + 11B2u + 9B3u, seen in infrared spectra alone; and 7Au, seen in neither.", "Only a few kinds of bond are examined in naming a mode's motion, so it may also stretch others.", "The magnetic order has less symmetry than the atoms, and the modes are averaged over its domains, so any splitting that it causes is left out.", "The lines are at their harmonic, transverse frequencies. Stability away from Γ wasn't calculated. Intensities are areas, averaged over directions and for a mole of the formula as it's written. A relative one has the largest as 100, and is null where symmetry forbids the line. Brackets give the direction of the field that is absorbed. Only the main shares of the kinetic energy are given.", "The values leave out spin–orbit coupling.", "The remaining notes are on the crystal's structure and ground state.", "With spin–orbit coupling a gap in r²SCAN is usually too narrow, so it needn't be nearer the real one than the gap without.", "The magnetic orders were compared without spin–orbit coupling, which is strong on Os, and can change which is lowest.", "r²SCAN can choose the wrong magnetic order, or give one to a crystal that really has none."], "caution": "Some of these results are doubtful; see the notes after them.", "values": {"infrared_active_lines": 29, "strongest_line_cm-1": 251, "its_intensity_km_per_mol": 1893, "total_intensity_km_per_mol": 13125, "highest_polar_longitudinal_frequency_cm-1": 693, "lines": [{"frequency_cm-1": 41, "symmetry": "B1u (∥ c)", "relative_intensity": 0, "raman_active": false, "kinetic_energy": "La 96%"}, {"frequency_cm-1": 42, "symmetry": "B2u (∥ b)", "relative_intensity": 11, "raman_active": false, "kinetic_energy": "La 83%"}, {"frequency_cm-1": 80, "symmetry": "Au", "relative_intensity": null, "raman_active": false, "kinetic_energy": "La 85%"}, {"frequency_cm-1": 84, "symmetry": "Ag", "relative_intensity": null, "raman_active": true, "kinetic_energy": "La 97%"}, {"frequency_cm-1": 92, "symmetry": "B3u (∥ a)", "relative_intensity": 0, "raman_active": false, "kinetic_energy": "La 68%, Os 23%"}, {"frequency_cm-1": 103, "symmetry": "B1u (∥ c)", "relative_intensity": 0, "raman_active": false, "kinetic_energy": "La 61%, Os 25%"}, {"frequency_cm-1": 109, "symmetry": "B1g", "relative_intensity": null, "raman_active": true, "kinetic_energy": "La 72%, O 28%"}, {"frequency_cm-1": 111, "symmetry": "B2u (∥ b)", "relative_intensity": 29, "raman_active": false, "kinetic_energy": "La 62%, O 22%, Os 16%"}, {"frequency_cm-1": 112, "symmetry": "B2g", "relative_intensity": null, "raman_active": true, "kinetic_energy": "O 67%, La 33%"}, {"frequency_cm-1": 117, "symmetry": "B1u (∥ c)", "relative_intensity": 2, "raman_active": false, "kinetic_energy": "Os 60%, O 28%"}, {"frequency_cm-1": 118, "symmetry": "Au", "relative_intensity": null, "raman_active": false, "kinetic_energy": "La 89%"}, {"frequency_cm-1": 126, "symmetry": "B1u (∥ c)", "relative_intensity": 4, "raman_active": false, "kinetic_energy": "La 58%, Os 39%"}, {"frequency_cm-1": 129, "symmetry": "B2u (∥ b)", "relative_intensity": 2, "raman_active": false, "kinetic_energy": "La 78%, Os 19%"}, {"frequency_cm-1": 133, "symmetry": "Ag", "relative_intensity": null, "raman_active": true, "kinetic_energy": "La 97%"}, {"frequency_cm-1": 145, "symmetry": "B1g", "relative_intensity": null, "raman_active": true, "kinetic_energy": "O 60%, La 40%"}, {"frequency_cm-1": 151, "symmetry": "Au", "relative_intensity": null, "raman_active": false, "kinetic_energy": "Os 56%, O 28%, La 16%"}, {"frequency_cm-1": 157, "symmetry": "B3u (∥ a)", "relative_intensity": 30, "raman_active": false, "kinetic_energy": "La 59%, O 23%, Os 17%"}, {"frequency_cm-1": 164, "symmetry": "B2g", "relative_intensity": null, "raman_active": true, "kinetic_energy": "La 64%, O 36%"}, {"frequency_cm-1": 169, "symmetry": "B3g", "relative_intensity": null, "raman_active": true, "kinetic_energy": "La 92%"}, {"frequency_cm-1": 191, "symmetry": "B1g", "relative_intensity": null, "raman_active": true, "kinetic_energy": "La 76%, O 24%"}, {"frequency_cm-1": 196, "symmetry": "B2u (∥ b)", "relative_intensity": 0, "raman_active": false, "kinetic_energy": "La 67%, Os 24%"}, {"frequency_cm-1": 210, "symmetry": "B3u (∥ a)", "relative_intensity": 0, "raman_active": false, "kinetic_energy": "La 72%, O 22%"}, {"frequency_cm-1": 213, "symmetry": "B2u (∥ b)", "relative_intensity": 2, "raman_active": false, "kinetic_energy": "Os 65%, La 31%"}, {"frequency_cm-1": 225, "symmetry": "Ag", "relative_intensity": null, "raman_active": true, "kinetic_energy": "O 99%"}, {"frequency_cm-1": 232, "symmetry": "Au", "relative_intensity": null, "raman_active": false, "kinetic_energy": "O 83%"}, {"frequency_cm-1": 251, "symmetry": "B1u (∥ c)", "relative_intensity": 100, "raman_active": false, "kinetic_energy": "O 77%"}, {"frequency_cm-1": 255, "symmetry": "B1g", "relative_intensity": null, "raman_active": true, "kinetic_energy": "O 100%"}, {"frequency_cm-1": 280, "symmetry": "B2u (∥ b)", "relative_intensity": 15, "raman_active": false, "kinetic_energy": "O 84%"}, {"frequency_cm-1": 284, "symmetry": "B3u (∥ a)", "relative_intensity": 58, "raman_active": false, "kinetic_energy": "O 74%, La 26%"}, {"frequency_cm-1": 291, "symmetry": "B3g", "relative_intensity": null, "raman_active": true, "kinetic_energy": "O 94%"}, {"frequency_cm-1": 296, "symmetry": "B2g", "relative_intensity": null, "raman_active": true, "kinetic_energy": "O 98%"}, {"frequency_cm-1": 296, "symmetry": "B1u (∥ c)", "relative_intensity": 0, "raman_active": false, "kinetic_energy": "O 83%"}, {"frequency_cm-1": 304, "symmetry": "B3u (∥ a)", "relative_intensity": 4, "raman_active": false, "kinetic_energy": "O 85%"}, {"frequency_cm-1": 317, "symmetry": "B1g", "relative_intensity": null, "raman_active": true, "kinetic_energy": "O 89%"}, {"frequency_cm-1": 319, "symmetry": "Au", "relative_intensity": null, "raman_active": false, "kinetic_energy": "O 90%"}, {"frequency_cm-1": 325, "symmetry": "Au", "relative_intensity": null, "raman_active": false, "kinetic_energy": "O 95%"}, {"frequency_cm-1": 330, "symmetry": "B2u (∥ b)", "relative_intensity": 77, "raman_active": false, "kinetic_energy": "O 77%, Os 16%"}, {"frequency_cm-1": 332, "symmetry": "B3u (∥ a)", "relative_intensity": 61, "raman_active": false, "kinetic_energy": "O 93%"}, {"frequency_cm-1": 335, "symmetry": "Ag", "relative_intensity": null, "raman_active": true, "kinetic_energy": "O 100%"}, {"frequency_cm-1": 339, "symmetry": "B2g", "relative_intensity": null, "raman_active": true, "kinetic_energy": "O 100%"}, {"frequency_cm-1": 350, "symmetry": "B1u (∥ c)", "relative_intensity": 54, "raman_active": false, "kinetic_energy": "O 90%"}, {"frequency_cm-1": 351, "symmetry": "B3g", "relative_intensity": null, "raman_active": true, "kinetic_energy": "O 99%"}, {"frequency_cm-1": 354, "symmetry": "Ag", "relative_intensity": null, "raman_active": true, "kinetic_energy": "O 96%"}, {"frequency_cm-1": 381, "symmetry": "B3u (∥ a)", "relative_intensity": 5, "raman_active": false, "kinetic_energy": "O 90%"}, {"frequency_cm-1": 388, "symmetry": "B1g", "relative_intensity": null, "raman_active": true, "kinetic_energy": "O 100%"}, {"frequency_cm-1": 391, "symmetry": "B2u (∥ b)", "relative_intensity": 15, "raman_active": false, "kinetic_energy": "O 94%"}, {"frequency_cm-1": 404, "symmetry": "B2u (∥ b)", "relative_intensity": 13, "raman_active": false, "kinetic_energy": "O 97%"}, {"frequency_cm-1": 418, "symmetry": "Ag", "relative_intensity": null, "raman_active": true, "kinetic_energy": "O 99%"}, {"frequency_cm-1": 444, "symmetry": "B2u (∥ b)", "relative_intensity": 14, "raman_active": false, "kinetic_energy": "O 95%"}, {"frequency_cm-1": 448, "symmetry": "B1g", "relative_intensity": null, "raman_active": true, "kinetic_energy": "O 100%"}, {"frequency_cm-1": 450, "symmetry": "B3g", "relative_intensity": null, "raman_active": true, "kinetic_energy": "O 98%"}, {"frequency_cm-1": 455, "symmetry": "B3u (∥ a)", "relative_intensity": 38, "raman_active": false, "kinetic_energy": "O 90%", "motion": "stretches Os–O"}, {"frequency_cm-1": 466, "symmetry": "B1u (∥ c)", "relative_intensity": 23, "raman_active": false, "kinetic_energy": "O 89%", "motion": "stretches Os–O"}, {"frequency_cm-1": 474, "symmetry": "Au", "relative_intensity": null, "raman_active": false, "kinetic_energy": "O 91%", "motion": "stretches Os–O"}, {"frequency_cm-1": 511, "symmetry": "Ag", "relative_intensity": null, "raman_active": true, "kinetic_energy": "O 100%"}, {"frequency_cm-1": 528, "symmetry": "B3u (∥ a)", "relative_intensity": 35, "raman_active": false, "kinetic_energy": "O 98%"}, {"frequency_cm-1": 528, "symmetry": "B2u (∥ b)", "relative_intensity": 39, "raman_active": false, "kinetic_energy": "O 92%", "motion": "stretches Os–O"}, {"frequency_cm-1": 554, "symmetry": "B2g", "relative_intensity": null, "raman_active": true, "kinetic_energy": "O 100%", "motion": "stretches Os–O"}, {"frequency_cm-1": 564, "symmetry": "B1u (∥ c)", "relative_intensity": 60, "raman_active": false, "kinetic_energy": "O 98%", "motion": "stretches Os–O"}, {"frequency_cm-1": 607, "symmetry": "B3g", "relative_intensity": null, "raman_active": true, "kinetic_energy": "O 100%", "motion": "stretches Os–O"}, {"frequency_cm-1": 613, "symmetry": "B1g", "relative_intensity": null, "raman_active": true, "kinetic_energy": "O 100%", "motion": "stretches Os–O"}, {"frequency_cm-1": 675, "symmetry": "Ag", "relative_intensity": null, "raman_active": true, "kinetic_energy": "O 100%", "motion": "stretches Os–O"}, {"frequency_cm-1": 755, "symmetry": "B3g", "relative_intensity": null, "raman_active": true, "kinetic_energy": "O 100%", "motion": "stretches Os–O"}]}, "structure": {"cell": {"a": 11.211, "b": 7.509, "c": 7.636}, "sites": [["La", "4a", 0, 0, 0], ["La", "8g", 0.2235, 0.3105, 0.25], ["Os", "4b", 0, 0.5, 0], ["O", "4c", 0, 0.4299, 0.25], ["O", "8g", 0.1303, 0.0306, 0.25], ["O", "16h", 0.1235, 0.3168, 0.538]], "relaxed_in": "r²SCAN", "starting_structure": "a calculated one from the Materials Project"}, "ground_state": {"method": "r²SCAN", "program": "dft", "energy_above_hull_meV_per_atom": 0, "magnetic_order": "antiferromagnetic"}, "notes_on_the_results": {"notes": ["Those differ slightly, which adds to the error of any difference between the runs, and can by itself fail a check.", "The Born charges, as means over directions and each element's atoms, are 4.34 for La, 6.19 for Os and −2.74 for O. A line's dipole needn't follow from the mean Born charges, since their principal values run from −5.75 to −1.34 for O.", "The remaining notes are on the crystal's structure and ground state.", "The ground state's band edges weren't searched for again with spin–orbit coupling, so its gap with that may be too wide.", "Without a U, the gap in r²SCAN of a compound with moments on an open d shell can be several times too narrow."]}, "run_times": {"this_property": ["r²SCAN finite-difference Γ-point phonons with their ground state (44 atoms, 36 k-points, spin-polarised): 20 min on 16 vCPUs (AMD EPYC).", "r²SCAN single point with Berry-phase polarisation, 39 runs (44 atoms, 90 k-points, spin-polarised): 35 s to 3.0 min each on 16 vCPUs, summing to 78 min.", "HSE06 single point (44 atoms, 18 k-points, spin-polarised): 2.0 min on 16 vCPUs (AMD EPYC).", "HSE06 DFPT permittivity and Born charges with their ground state (44 atoms, 18 k-points, further k-points of its own for the field's response, spin-polarised): 28 min on 32 vCPUs (AMD EPYC).", "r²SCAN finite-difference Γ-point phonons with their ground state (44 atoms, 144 k-points, spin-polarised): 6.9 h on 16 vCPUs (AMD EPYC).", "Together these used 152 vCPU-hours."]}}